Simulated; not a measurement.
{"formula": "Y3Mg3Rh2Cu", "space_group": "P-62m", "property": "relaxed structure and formation energy", "method": {"name": "r²SCAN", "program": "dft", "known_error": "On alloys and other crystals with few anions or none in our tests, it missed measured formation enthalpies by 0.05 eV per atom and volumes by 1.5% on average. Its competing phases and elements may have used any of our builds. Put on one zero, their energies agreed within 0.13 meV per atom in nine of ten, but about one magnetic run in fifty ended in another state."}, "notes": ["A learned potential took the relaxation's first steps, and DFT finished it. No distortion of lower symmetry was looked for, except any that an order of spins or orbitals brings, so the crystal may be unstable against one.", "The hull is built from a list of measured and predicted phases of these elements, in the same method. Most of those were relaxed by a learned potential and then loosely by DFT, which in a few left the potential's cell as it was.", "In our tests the cohesive energies of 22 transition metals missed by 0.4 eV per atom on average, and a compound carries its elements' errors in proportion.", "The states at the Fermi level are averaged over about 0.1 eV.", "The formation energy is relative to hcp Y (ferromagnetic in r²SCAN, unlike the real metal; the moments lower that metal by about 40 meV per Y atom), hcp Mg, fcc Rh and fcc Cu.", "Our list of phases has no other structure of this formula, so none was compared."], "structure": {"cell": {"a": 7.372, "c": 3.961}, "sites": [["Y", "3f", 0.4166, 0, 0], ["Mg", "3g", 0.7553, 0, 0.5], ["Rh", "2d", "1/3", "2/3", 0.5], ["Cu", "1a", 0, 0, 0]], "relaxed_in": "r²SCAN", "before_relaxation": {"source": "a calculated one from the Open Quantum Materials Database", "space_group": "P-62m", "cell": {"a": 7.414, "c": 3.965}, "sites": [["Y", "3f", 0.4159, 0, 0], ["Mg", "3g", 0.7531, 0, 0.5], ["Rh", "2d", "1/3", "2/3", 0.5], ["Cu", "1a", 0, 0, 0]]}}, "values": {"formation_energy_eV_per_atom": -0.507, "energy_above_hull_meV_per_atom": 4, "cohesive_energy_eV_per_atom": 4.09, "band_gap_eV": 0.0, "states_at_fermi_level_per_eV_per_atom": 0.65, "unenhanced_sommerfeld_coefficient_mJ_per_K2_per_mol_of_atoms": 1.54, "density_g_per_cm3": 5.42, "volume_Å3_per_atom": 20.72, "magnetic_order": "none", "dimensions_of_bonding": 3, "is_polar": false, "nearest_neighbours_Å": {"Mg–Cu": 2.68, "Mg–Rh": 2.84, "Y–Rh": 2.97}, "neighbours": {"Y": "4 Rh at 2.97 Å, 1 Cu at 3.07 Å and 6 Mg (2 at 3.19 and 4 at 3.33 Å)", "Mg": "2 Cu at 2.68 Å, 2 Rh at 2.84 Å, 2 Mg at 3.12 Å and 6 Y (2 at 3.19 and 4 at 3.33 Å)", "Rh": "3 Mg at 2.84 Å and 6 Y at 2.97 Å", "Cu": "6 Mg at 2.68 Å and 3 Y at 3.07 Å"}, "shortest_distances_of_other_pairs_Å": {"Y–Y": 3.84, "Rh–Rh": 3.96, "Cu–Cu": 3.96}, "lowest_mixture_of_other_formulas": [{"formula": "YMgRh", "space_group": "Pnma", "share_of_atoms": 0.667, "formation_energy_eV_per_atom": -0.664, "structure_is_by_analogy": true}, {"formula": "Y2MgCu2", "space_group": "P4/mbm", "share_of_atoms": 0.212, "formation_energy_eV_per_atom": -0.232, "structure_is_from": "the Materials Project"}, {"formula": "Y5Mg13Cu5", "space_group": "Cmcm", "share_of_atoms": 0.122, "formation_energy_eV_per_atom": -0.157, "structure_is_from": "the Materials Project"}], "energy_above_that_mixture_meV_per_atom": 4}, "notes_on_the_results": {"notes": ["No lower state came from starting with parallel or opposed spins."]}, "run_times": {"relaxation_and_ground_state": ["The learned potential PET-MAD, first guess at the structure, which DFT may not use (9 atoms): 17 s on 4 vCPUs (Intel Xeon).", "r²SCAN single point, 11 runs: from 9 s (9 atoms, 225 k-points, light settings) to 33 s (18 atoms, 5×5×5 k-mesh, spin-polarised, light settings) on 4 vCPUs (AMD EPYC), summing to 3.2 min.", "r²SCAN single point, 3 runs (18 atoms, spin-polarised, light settings): from 25 s to 35 s (both of those: 180 k-points) on 16 vCPUs (AMD EPYC), summing to 87 s.", "r²SCAN relaxation (9 atoms, 250 k-points, 5 steps): 29 s on 4 vCPUs (AMD EPYC).", "r²SCAN relaxation (9 atoms, 637 k-points, 5 steps): 15 s on 16 vCPUs (AMD EPYC).", "r²SCAN single point with band energies (9 atoms, 270 k-points, bands at 128 k-points): 13 s on 16 vCPUs (AMD EPYC).", "Together these used 47 vCPU-minutes."]}}